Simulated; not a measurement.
{"formula": "AgAl2Se4", "space_group": "I-4", "property": "magnetic ground state among collinear orders", "method": {"name": "r²SCAN+rVV10", "program": "dft", "known_error": "On metals with no moment on V to Ni or in an f shell in our tests, it told rightly whether a magnet has a net moment or is an antiferromagnet in 4 of 7, gave moments to 7 of 18 that have no magnetic order, and made weak magnets' moments several times too large. Its competing phases and elements may have used any of our builds. Put on one zero, their energies agreed within 0.13 meV per atom in nine of ten, but about one magnetic run in fifty ended in another state."}, "notes": ["The moments are spins alone, and a site's is that within a sphere whose radius is about 0.4 of its atom's shortest bond."], "caution": "Some of these results are doubtful; see the notes after them.", "structure": {"cell": {"a": 5.895, "c": 10.08}, "sites": [["Ag", "2a", 0, 0, 0], ["Al", "2b", 0, 0, 0.5], ["Al", "2c", 0, 0.5, 0.25], ["Se", "8g", 0.2365, 0.2316, 0.3642]], "relaxed_in": "r²SCAN+rVV10", "starting_structure": "a calculated one from the Alexandria database"}, "values": {"magnetic_order": "ferromagnetic", "kind_of_order_is_decided_in_this_method": false, "net_moment_μB_per_formula_unit": 0.87, "magnetisation_T": 0.058, "site_moments_μB": {"Ag": 0.14, "Se": 0.1}, "spin_polarisation_at_fermi_level_percent": -3, "list_of_orders": [{"order": "parallel spins", "energy_meV_per_magnetic_atom": 0}, {"order": "no moments", "energy_meV_per_magnetic_atom": 11.5}]}, "ground_state": {"method": "r²SCAN+rVV10", "program": "dft", "energy_above_hull_meV_per_atom": 96}, "notes_on_the_results": {"notes": ["By their coarse meshes of k-points, the list's energies can be several meV off.", "The polarisation is averaged over about 0.1 eV, and is negative since it favours the minority spin.", "The magnetic order is undecided, since a rougher run with opposed spins, which are slight within the atomic spheres, ended near or below parallel spins and wasn't followed up. The values are for the lowest of the other states. DFT often gives a metal weak moments that the real one lacks, so this one's may not be real.", "No state is clearly lower than this one, of those found from four collinear starts. The list's distances and energies, per Ag, are from rougher runs with fewer k-points, on the structure relaxed from parallel spins. With the full k-points, and relaxed only where that promised a gain, the best other state lies 12.1 meV per Ag higher. One rougher run, whose opposed spins are slight within the atomic spheres, ended 0.1 meV per Ag above parallel spins, and isn't counted among the other states. So parallel spins may lead by less or not at all.", "The majority spin has a gap of 2.93 eV, with the Fermi level within 0.05 eV of its lower edge."]}}